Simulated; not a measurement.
{"formula": "La4Pd2N", "space_group": "C2/m", "property": "relaxed structure and formation energy", "method": {"name": "r²SCAN", "program": "dft", "known_error": "On alloys and other crystals with few anions or none in our tests, it missed measured formation enthalpies by 0.05 eV per atom and volumes by 1.5% on average. Its competing phases and elements may have used any of our builds. Put on one zero, their energies agreed within 0.13 meV per atom in nine of ten, but about one magnetic run in fifty ended in another state."}, "notes": ["A learned potential took the relaxation's first steps, and DFT finished it. No distortion of lower symmetry was looked for, except any that an order of spins or orbitals brings, so the crystal may be unstable against one.", "The hull is built from a list of measured and predicted phases of these elements, in the same method. Most of those were relaxed by a learned potential and then loosely by DFT, which in a few left the potential's cell as it was.", "In our tests the cohesive energies of 22 transition metals missed by 0.4 eV per atom on average, and a compound carries its elements' errors in proportion.", "The states at the Fermi level are averaged over about 0.1 eV.", "A label such as La1 counts that element's sites, in the structure's order.", "The formation energy is relative to double hcp La, fcc Pd (ferromagnetic in r²SCAN, unlike the real metal; the moments lower that metal by about 10 meV per Pd atom) and N₂ molecules.", "Our list of phases has no other structure of this formula, so none was compared."], "caution": "Some of these results are doubtful; see the notes after them.", "values": {"formation_energy_eV_per_atom": -0.894, "energy_above_hull_meV_per_atom": 40, "cohesive_energy_eV_per_atom": 5.0, "band_gap_eV": 0.0, "states_at_fermi_level_per_eV_per_atom": 0.68, "unenhanced_sommerfeld_coefficient_mJ_per_K2_per_mol_of_atoms": 1.61, "density_g_per_cm3": 7.35, "volume_Å3_per_atom": 25.25, "magnetic_order": "antiferromagnetic", "kind_of_order_is_decided_in_this_method": false, "net_moment_μB_per_formula_unit": 0.0, "dimensions_of_bonding": 3, "is_polar": false, "nearest_neighbours_Å": {"La–N": 2.59, "Pd–Pd": 2.98}, "neighbours": {"La1": "1 N at 2.59 Å, 4 Pd (2 at 3.07 and 2 at 3.25 Å) and 10 La at 3.68 to 4.07 Å", "La2": "2 N at 2.62 Å (96° apart), 3 Pd (1 at 3.01 and 2 at 3.12 Å) and 10 La at 3.52 to 3.96 Å", "Pd": "1 Pd at 2.98 Å and 7 La at 3.01 to 3.25 Å", "N": "6 La (2 at 2.59 and 4 at 2.62 Å) [NLa₆ octahedron, angles 84 to 96°]"}, "lowest_mixture_of_other_formulas": [{"formula": "La3PdN", "space_group": "Pnma", "share_of_atoms": 0.714, "formation_energy_eV_per_atom": -0.97, "structure_is_by_analogy": true}, {"formula": "LaPd", "space_group": "Cmcm", "share_of_atoms": 0.286, "formation_energy_eV_per_atom": -0.844, "structure_is_from": "the Materials Project"}], "energy_above_that_mixture_meV_per_atom": 40}, "structure": {"cell": {"a": 13.338, "b": 3.875, "c": 8.387, "beta": 125.38}, "sites": [["La", "4i", 0.0858, 0, 0.3674], ["La", "4i", 0.3488, 0, 0.9353], ["Pd", "4i", 0.3734, 0, 0.3154], ["N", "2a", 0, 0, 0]], "relaxed_in": "r²SCAN", "before_relaxation": {"source": "a calculated one from the Alexandria database", "space_group": "C2/m", "cell": {"a": 13.337, "b": 3.87, "c": 8.372, "beta": 124.92}, "sites": [["La", "4i", 0.0812, 0, 0.3576], ["La", "4i", 0.3465, 0, 0.9329], ["Pd", "4i", 0.3726, 0, 0.3204], ["N", "2a", 0, 0, 0]]}}, "notes_on_the_results": {"notes": ["The magnetic order is undecided, since the lowest states are too close to rank with confidence. Only some starts reach its moments, and DFT often gives such a metal moments that the real one lacks, so this one's may not be real."]}, "run_times": {"relaxation_and_ground_state": ["The learned potential PET-MAD, first guess at the structure, which DFT may not use (7 atoms): 8 s on 4 vCPUs (AMD EPYC).", "r²SCAN single point, 7 runs (7 atoms): from 12 s (200 k-points, light settings) to 53 s (200 k-points, spin-polarised, light settings) on 4 vCPUs (AMD EPYC), summing to 3.5 min.", "r²SCAN single point, 5 runs: from 11 s (7 atoms, 540 k-points) to 43 s (14 atoms, 270 k-points, spin-polarised) on 16 vCPUs (AMD EPYC), summing to 1.9 min.", "r²SCAN relaxation, 2 runs (7 atoms, 240 k-points): 13 s (5 steps) and 35 s (spin-polarised, 7 steps) on 16 vCPUs (AMD EPYC).", "r²SCAN single point with band energies (14 atoms, 270 k-points, bands at 193 k-points, spin-polarised): 90 s on 16 vCPUs (AMD EPYC).", "Together these used 82 vCPU-minutes."]}}